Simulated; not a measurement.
{"formula": "Ba2GeTe2F2", "space_group": "P-4m2", "property": "electric field gradients and quadrupole couplings", "method": {"name": "r²SCAN+rVV10", "program": "dft", "known_error": "In our tests on 74 crystals, 83 quadrupole couplings of various elements lay typically 10% from the measured ones, and within 25% four times in five, though small ones can be far off."}, "notes": ["The gradients are for atoms at rest. Vzz is the tensor's principal value of largest size. A coupling is the size of eQVzz/h, for the isotope's tabulated quadrupole moment Q (Stone, IAEA, INDC(NDS)-0833, 2021). A site's number counts its element's sites in the structure's order.", "Spin–orbit coupling is left out, which can move the gradients at and beside Te. In our tests it moved some heavy elements' by next to nothing, and Bi's in Bi₂Se₃ by over half.", "The remaining notes are on the crystal's structure and ground state.", "Without spin–orbit coupling, a narrow gap in r²SCAN+rVV10 of a compound of Sb, Te, Hg or Tl can be too wide as well as too narrow.", "With spin–orbit coupling a gap in r²SCAN+rVV10 is usually too narrow, so it needn't be nearer the real one than the gap without."], "structure": {"cell": {"a": 4.481, "c": 10.038}, "sites": [["Ba", "2g", 0, 0.5, 0.3584], ["Ge", "1a", 0, 0, 0], ["Te", "2g", 0, 0.5, 0.8158], ["F", "1c", 0.5, 0.5, 0.5], ["F", "1d", 0, 0, 0.5]], "relaxed_in": "r²SCAN+rVV10", "starting_structure": "a calculated one from the Open Quantum Materials Database"}, "values": {"sites": {"Ba": {"Vzz_1e21_V_per_m2": 5.76, "asymmetry": 0.21, "Vzz_axis": "along c", "isotope": "137Ba", "quadrupole_coupling_size_MHz": 32.9, "highest_NQR_line_MHz": 16.6}, "Ge": {"Vzz_1e21_V_per_m2": -1.14, "asymmetry": 0.0, "isotope": "73Ge", "quadrupole_coupling_size_MHz": 5.39, "highest_NQR_line_MHz": 0.898}, "Te": {"Vzz_1e21_V_per_m2": -24.6, "asymmetry": 0.32}, "F1": {"Vzz_1e21_V_per_m2": -0.2, "asymmetry": 0.0}, "F2": {"Vzz_1e21_V_per_m2": -0.048, "asymmetry": 0.0}}}, "ground_state": {"method": "r²SCAN+rVV10", "program": "dft", "energy_above_hull_meV_per_atom": 97, "magnetic_order": "none"}, "run_times": {"this_property": ["r²SCAN+rVV10 single point with electric field gradients (7 atoms, 196 k-points): 15 s on 4 vCPUs (AMD EPYC)."]}}